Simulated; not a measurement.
{"formula": "Y2GeTe", "space_group": "R3m", "property": "orbital make-up of the electronic states", "method": {"name": "r²SCAN+rVV10, with Löwdin's projections of the states", "program": "our DFT code", "known_error": "In our tests on 61 crystals, our DFT code and VASP agreed within 0.05 eV on a centre and 1 point on a share nine times in ten, but another choice of orbitals often changes a share by 10 to 60% of itself, and typically moves a centre by 0.1 eV, or by 0.3 for an early metal's d and 0.7 for a metal's p."}, "notes": ["Our DFT code projects the states on free atoms' orbitals, made orthogonal by Löwdin's method, and our own script averages over energy, so counts and shares are approximate.", "A shell's centre is the mean energy of the middle 80% of its filled states, over all its element's atoms, and its marks are the means around their 10% and 90% points. Its count includes its share of the bonds, so a formally empty shell has one too.", "Energies are from the Fermi level, and states are counted down to −17 eV. A shell may have gaps between its marks, so its centre is a mean and needn't be a level. Weight in a distant band can pull a mark far out, and the centre too.", "Densities of states are of both spins, and are converged to about 5%, except beside narrow peaks and in dips. Those at the Fermi level are averaged over about 0.1 eV, so beside a steep edge they take in its tail.", "The rest of the states lies in shells that aren't named, such as most elements' outer s, or in no orbital, as between the atoms. Most metals' empty p shells aren't projected on, so their neighbours' counts and shares take in part of that weight.", "The d shell of Y is wide enough to take in part of the neighbours' states, so its weight in the filled states and at the Fermi level can be too high.", "These states are calculated without spin–orbit coupling, which would split Te 5p."], "caution": "The crystal's structure or ground state is in some doubt; see the notes after the results.", "values": {"filled_shells": {"Y 4d": {"electrons_per_atom": 1.9, "centre_eV": null, "lower_mark_eV": null, "upper_mark_eV": -0.6}, "Ge 4s": {"electrons_per_atom": 1.4, "centre_eV": -7.78, "lower_mark_eV": -8.2, "upper_mark_eV": -6.7}, "Ge 4p": {"electrons_per_atom": 3.3, "centre_eV": -1.33, "lower_mark_eV": -2.9, "upper_mark_eV": -0.5}, "Te 5s": {"electrons_per_atom": 1.7, "centre_eV": -11.54, "lower_mark_eV": -11.9, "upper_mark_eV": -10.8}, "Te 5p": {"electrons_per_atom": 4.6, "centre_eV": -3.17, "lower_mark_eV": -4.3, "upper_mark_eV": -1.7}}, "states_at_the_fermi_level_per_eV_per_atom": 0.07, "mean_states_per_eV_per_atom_in_ranges_from_the_fermi_level": {"−1.5 to 0 eV": 0.68, "−0.3 to 0 eV": 0.11, "0 to 0.3 eV": 0.091, "0 to 1.5 eV": 0.33}, "shares_at_the_fermi_level_percent": {"Y 4d": 59, "Ge 4p": 20, "Te 5p": 17, "the rest": 3}, "states_at_the_fermi_level_per_eV_per_atom_of_its_element": {"Y 4d": 0.083, "Ge 4s": 0.001, "Ge 4p": 0.056, "Te 5s": 0.0, "Te 5p": 0.048}}, "structure": {"cell": {"a": 4.196, "c": 21.834}, "sites": [["Y", "3a", 0, 0, 0], ["Y", "3a", 0, 0, 0.1902], ["Ge", "3a", 0, 0, 0.5936], ["Te", "3a", 0, 0, 0.7631]], "relaxed_in": "r²SCAN+rVV10", "starting_structure": "a calculated one from the Alexandria database"}, "ground_state": {"method": "r²SCAN+rVV10", "program": "our DFT code", "energy_above_hull_meV_per_atom": 81, "magnetic_order": "none"}, "notes_on_the_results": {"notes": ["Part of Y 4d lies far down, among the s bands, which pull its lower mark down to −7.4 eV, and can pull its centre too, which comes out at −2.26 eV, so neither is given as a value.", "Within 1.5 eV of the Fermi level the density of states, per eV and atom and averaged over about 0.1 eV, is highest (1.43) at −0.75 eV. It stays above half of that from −1.03 to −0.43 eV. Within 1.5 eV of the Fermi level it is lowest (0.059) at +0.05 eV.", "The remaining notes are on the crystal's structure and ground state.", "The crystal lies 81 meV per atom above another structure of this formula, one from Alexandria in space group R-3m.", "The ground state's bands, in r²SCAN+rVV10, touch or overlap only slightly, and that functional can close a real gap."]}, "run_times": {"this_property": ["Our DFT code, r²SCAN+rVV10 single point with density of states (4 atoms, 10×10×10 k-mesh, 18×18×18 k-mesh for the density of states): 19 s on 16 vCPUs (AMD EPYC)."]}}